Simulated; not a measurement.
{"kind": "a ferroelectric domain wall in a random alloy", "material": "Al₀.₈₃₃Zn₀.₀₈₃Ti₀.₀₈₃N", "phase": "wurtzite (P6₃mc), whose non-polar parent has flat hexagonal layers. That phase is assumed, and needn't be the stable one, nor switch in practice", "condition": "on its own relaxed lattice", "wall": "180° wall on (10-10), the zigzag inversion boundary IDB*", "method": "Plane-wave PAW DFT at 0 K, with no applied field and no zero-point energy, in the DFT code, whose builds are named with the runs below. The main method is r²SCAN+rVV10, on whose forces the structures were relaxed. The periodic cell has 216 sites and two walls, and is 24 Å long. It holds one random arrangement (number 1), with the guests spread evenly over the planes, and its lattice is the single domain's, relaxed in the host's shape. The wall's energy is the mean of four walls, from two cells in which the domains have changed places, so that the alloy's local preference for either domain cancels. One wall was then put at four places, 2.7 Å apart, which climbing elastic bands join, with the wall held flat, so that all the rows of atoms in one plane reverse together. A wall that moves row by row meets lower barriers. The learned potential PET-MAD proposed starts and steps. It relaxed 6 shaken copies of each single domain, 11 of each place of the wall and several starting paths for each band, and DFT tried the lowest. A copy of a single domain in which a row had reversed wasn't counted, though in a rich alloy one can be lower. The values in r²SCAN, PBEsol, LDA and HSE06 are single points on the main method's structures, stretched as each one's lattice of the pure host is, which tend to agree better than separate relaxations would. In a rich alloy the pure host's stretch leaves the other methods under stress. The DFT code's energies are on a shifted 2×2×1 k-mesh, at a cutoff of 540 eV (510 in HSE06). Its search for lower electronic states was on for each of those points, which were closed shells, without spin.", "numerical_checks": "One arrangement in a small cell is only a sample. Along one series of AlScN the wall's energy strayed from a smooth trend by up to about 20%. Barriers hold only for the cell that is named, since in AlN eight lone defects' effects on one changed by 100% of their mean size, on average, in a cell of twice the area.", "series": ["The 180° wall on (10-10), the zigzag inversion boundary IDB*, in AlN alloyed with Zn and Ti in the ratio 1:1, in arrangement 1, changing the share of its Al that is replaced", "The 180° wall on (10-10), the zigzag inversion boundary IDB*, in AlN with about 17% of its Al replaced, in arrangement 1, changing the guests"], "lab_check": "No measured barrier or binding energy was found, nor any directly measured wall energy, so those are unchecked. The main method met five of six marks on walls' structure and gap, which were set beforehand. At GaN's (10-10) wall one domain's Ga layers lie 7.5 pm along c from the other's N layers, against a measured 8 ± 1 (7% less), and the wall expands by 4.7 pm, against 0 ± 4, which is the miss (1.7% of the planes' spacing; Labat et al., doi:10.1021/acsnano.5b03857). That plane is lower than (11-20), as is seen. The gap there is unchanged within 0.4%, where luminescence suggests a fall of 0.55% (arXiv:1607.04036). That met its mark only barely, so small changes of a gap shouldn't be trusted. In GaN with 31% Sc, the steps between facing columns are 2% larger for the metals, and 15% smaller for N, than those imaged in a film that its authors modelled at that share (arXiv:2312.08645).", "wall_energy_mJ_per_m2": {"r²SCAN+rVV10": 235, "r²SCAN": 224, "PBEsol": 226, "LDA": 238, "HSE06": 223}, "mean_barrier_of_the_three_steps_in_both_directions_mJ_per_m2": {"r²SCAN+rVV10": 395, "r²SCAN": 393, "PBEsol": 361, "LDA": 378, "HSE06": 390}, "agreement": "The methods agree on the sign of the wall's energy, and span 6% of the largest value. The methods agree on the sign of the mean barrier to one step of the wall, and span 9% of the largest value.", "frame": "The wall lies in the xy plane, with the domain A above it and B below, and a step moves it upwards, so that B grows. From the non-polar parent, A's cations are shifted against its anions towards +x, and B's towards −x, and at a 90° wall both towards +z as well. A row is a line of atoms along x.", "steps": [{"band": 1, "cations_in_the_rows_that_reverse": {"Al": 10, "Zn": 1, "Ti": 1}, "barrier_upwards_and_downwards_eV": {"r²SCAN+rVV10": [2.728, 2.452], "r²SCAN": [2.738, 2.466], "PBEsol": [2.533, 2.262], "LDA": [2.593, 2.317], "HSE06": [2.723, 2.466]}}, {"band": 2, "cations_in_the_rows_that_reverse": {"Al": 10, "Zn": 1, "Ti": 1}, "barrier_upwards_and_downwards_eV": {"r²SCAN+rVV10": [2.001, 2.204], "r²SCAN": [1.998, 2.195], "PBEsol": [1.825, 2.015], "LDA": [1.891, 2.082], "HSE06": [1.97, 2.164]}}, {"band": 3, "cations_in_the_rows_that_reverse": {"Al": 10, "Zn": 1, "Ti": 1}, "barrier_upwards_and_downwards_eV": {"r²SCAN+rVV10": [2.226, 2.266], "r²SCAN": [2.212, 2.252], "PBEsol": [2.041, 2.08], "LDA": [2.11, 2.149], "HSE06": [2.179, 2.213]}}], "in_r²SCAN+rVV10": {"lattice_Å": {"a": 3.136, "c": 4.99}, "shift_between_the_domains_as_a_share_of_the_pure_host's": 0.988, "wall's_area_in_the_cell_Å2": 93.9, "pure_host's_wall_energy_mJ_per_m2": 257, "bonds_and_charges": {"about": "An ion's neighbours are the counter-ions within 1.27 times the mean of its three shortest bonds.", "in_a_single_domain": {"Al": {"ions_by_number_of_neighbours": {"4": 90}, "shortest_mean_longest_bond_Å": [1.812, 1.893, 1.979], "least_and_most_Bader_charge": [2.49, 2.5]}, "N": {"least_and_most_Bader_charge": [-2.5, -1.78]}, "Zn": {"ions_by_number_of_neighbours": {"4": 9}, "shortest_mean_longest_bond_Å": [1.953, 2.027, 2.109], "least_and_most_Bader_charge": [1.09, 1.1]}, "Ti": {"ions_by_number_of_neighbours": {"4": 9}, "shortest_mean_longest_bond_Å": [1.85, 1.923, 1.954], "least_and_most_Bader_charge": [2.04, 2.06]}}, "within_2.9_Å_of_the_walls": {"Al": {"ions_by_number_of_neighbours": {"4": 40}, "shortest_mean_longest_bond_Å": [1.823, 1.888, 2.016], "least_and_most_Bader_charge": [2.5, 2.51]}, "N": {"least_and_most_Bader_charge": [-2.51, -1.98]}, "Zn": {"ions_by_number_of_neighbours": {"4": 4}, "shortest_mean_longest_bond_Å": [1.965, 2.038, 2.367], "least_and_most_Bader_charge": [1.08, 1.12]}, "Ti": {"ions_by_number_of_neighbours": {"4": 4}, "shortest_mean_longest_bond_Å": [1.85, 1.924, 1.999], "least_and_most_Bader_charge": [2.04, 2.08]}}}}, "gap_on_the_k-mesh,_which_misses_Γ,_in_a_single_domain_and_with_the_walls_eV": {"r²SCAN+rVV10": [2.15, 2.27], "HSE06": [3.13, 3.26]}, "structure_in_r²SCAN+rVV10": {"about": "The atoms within 2.9 Å of the plane where the domains were joined, in Å.", "cell": [[9.981, 0.0, 0.0], [0.0, 9.409, 0.0], [0.03, 1.574, 24.51]], "atoms": ["Al -0.344 6.245 -1.796", "N 2.738 6.276 -1.789", "Al -0.324 0.024 -1.823", "N 2.578 -0.017 -1.822", "Al -0.355 3.139 -1.806", "N 2.722 3.156 -1.834", "Al 4.650 6.243 -1.820", "N 7.731 6.213 -1.850", "Zn 4.592 0.040 -1.842", "N 7.735 0.042 -1.843", "Al 4.612 3.121 -1.819", "N 7.730 3.152 -1.835", "Al 2.113 7.857 -0.944", "N 0.128 7.831 -0.926", "Al 2.145 1.573 -0.960", "N 0.188 1.582 -0.941", "Al 2.172 4.682 -0.915", "N 0.239 4.703 -0.922", "Ti 7.188 7.841 -0.954", "N 5.308 7.737 -0.894", "Al 7.114 1.605 -0.952", "N 5.244 1.671 -0.884", "Al 7.085 4.663 -0.980", "N 5.187 4.693 -0.924", "Al 0.364 7.859 0.964", "N 2.233 7.748 0.885", "Al 0.363 1.584 0.950", "N 2.236 1.659 0.878", "Al 0.374 4.670 0.964", "N 2.282 4.702 0.968", "Al 5.261 7.848 0.980", "N 7.277 7.864 0.994", "Al 5.317 1.579 0.959", "N 7.279 1.577 0.936", "Al 5.245 4.675 0.953", "N 7.226 4.665 0.920", "Zn 2.841 9.425 1.822", "N -0.244 9.412 1.844", "Al 2.838 3.108 1.839", "N -0.261 3.145 1.833", "Al 2.828 6.282 1.828", "N -0.266 6.258 1.837", "Al 7.857 9.477 1.826", "N 4.885 9.413 1.837", "Al 7.850 3.100 1.824", "N 4.747 3.132 1.858", "Ti 7.807 6.230 1.818", "N 4.764 6.265 1.840"]}, "run_times": ["r²SCAN+rVV10 relaxation of the unit cell, with starts or steps proposed by the learned potential PET-MAD, and its Berry phases (4 atoms): 26 s on 8 vCPUs (AMD EPYC).", "r²SCAN+rVV10 relaxations and elastic bands of a clean wall in the DFT code, with starts or steps proposed by the learned potential PET-MAD (36 atoms): 259 s on 8 vCPUs (AMD EPYC).", "r²SCAN+rVV10 single points, with a search for lower electronic states (36 atoms): 39 s on 8 vCPUs (AMD EPYC).", "r²SCAN+rVV10 relaxations of the alloy's two single domains, in the DFT code, with starts or steps proposed by the learned potential PET-MAD (216 atoms): 489 s on 16 vCPUs (AMD EPYC 9755).", "r²SCAN+rVV10 relaxations of the alloy with the wall at one place, in the DFT code, with starts or steps proposed by the learned potential PET-MAD, 5 runs (216 atoms): 164 to 392 s each on 16 vCPUs (AMD EPYC, Intel Xeon).", "r²SCAN+rVV10 elastic bands of one step of the wall, in the DFT code, with starts or steps proposed by the learned potential PET-MAD, 3 runs (216 atoms): 1,621 to 5,561 s each on 16 vCPUs (AMD EPYC, Intel Xeon).", "r²SCAN+rVV10 single points, with a search for lower electronic states (216 atoms): 1,491 s on 16 vCPUs (AMD EPYC).", "r²SCAN relaxation of the unit cell, with starts or steps proposed by the learned potential PET-MAD, and its Berry phases (4 atoms): 22 s on 8 vCPUs (AMD EPYC).", "r²SCAN single points, with a search for lower electronic states (216 atoms): 2,238 s on 16 vCPUs (Intel Xeon).", "PBEsol relaxation of the unit cell, with starts or steps proposed by the learned potential PET-MAD, and its Berry phases (4 atoms): 20 s on 8 vCPUs (AMD EPYC).", "PBEsol single points, with a search for lower electronic states (216 atoms): 410 s on 16 vCPUs (Intel Xeon).", "LDA relaxation of the unit cell, with starts or steps proposed by the learned potential PET-MAD, and its Berry phases (4 atoms): 17 s on 8 vCPUs (AMD EPYC).", "LDA single points, with a search for lower electronic states (216 atoms): 294 s on 16 vCPUs (Intel Xeon).", "HSE06 relaxation of the unit cell, with starts or steps proposed by the learned potential PET-MAD (4 atoms): 19 s on 8 vCPUs (AMD EPYC).", "HSE06 single points, with a search for lower electronic states (216 atoms): 8,224 s on 16 vCPUs (Intel Xeon)."]}